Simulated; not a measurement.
{"formula": "WFePd4", "space_group": "P4/mmm", "property": "relaxed structure and formation energy", "method": {"name": "r²SCAN", "program": "dft", "known_error": "On magnetic metals in our tests, it missed measured formation enthalpies by 0.08 eV per atom and volumes by 2% on average. Its competing phases and elements may have used any of our builds. Put on one zero, their energies agreed within 0.13 meV per atom in nine of ten, but about one magnetic run in fifty ended in another state."}, "notes": ["A learned potential took the relaxation's first steps, and DFT finished it. No distortion of lower symmetry was looked for, except any that an order of spins or orbitals brings, so the crystal may be unstable against one.", "The values with spin–orbit coupling rest on a further run, with no atom moved and the spins started along c. All the others leave it out.", "The hull is built from a list of measured and predicted phases of these elements, in the same method. Most of those were relaxed by a learned potential and then loosely by DFT, which in a few left the potential's cell as it was.", "In our tests the cohesive energies of 22 transition metals missed by 0.4 eV per atom on average, and a compound carries its elements' errors in proportion.", "The states at the Fermi level are averaged over about 0.1 eV.", "A label such as Pd1 counts that element's sites, in the structure's order.", "The formation energy is relative to bcc W, ferromagnetic bcc Fe and fcc Pd (ferromagnetic in r²SCAN, unlike the real metal; the moments lower that metal by about 10 meV per Pd atom).", "Our list of phases has no other structure of this formula, so none was compared.", "r²SCAN puts the magnetic metals Cr, Fe and Co too low in energy beside many of their compounds, so one that has been made can seem unstable, most of all where that element is among its competing phases. In our tests, the formation energies of CoSb, Co₂P, Zr₂Co, HfCo₂, FeGe, FeSi and Cr₃Si lay about 0.1 to 0.2 eV per atom above measured ones, but those of Pt's alloys with Cr or Fe (CrPt₃, FePt, FePt₃ and Fe₃Pt) lay about as far below.", "r²SCAN can give a metal moments that are too large, or that the real one lacks, and can choose the wrong order."], "caution": "Some of these results are doubtful; see the notes after them.", "values": {"formation_energy_eV_per_atom": -0.093, "energy_above_hull_meV_per_atom": 35, "cohesive_energy_eV_per_atom": 4.93, "band_gap_eV": 0.0, "states_at_fermi_level_per_eV_per_atom": 0.59, "unenhanced_sommerfeld_coefficient_mJ_per_K2_per_mol_of_atoms": 1.39, "density_g_per_cm3": 12.62, "volume_Å3_per_atom": 14.59, "magnetic_order": "antiferromagnetic", "kind_of_order_is_decided_in_this_method": false, "net_moment_μB_per_formula_unit": 0.0, "formation_energy_with_spin_orbit_eV_per_atom": -0.086, "band_gap_with_spin_orbit_eV": 0.0, "states_at_fermi_level_with_spin_orbit_per_eV_per_atom": 0.59, "dimensions_of_bonding": 3, "is_polar": false, "nearest_neighbours_Å": {"Fe–Pd": 2.63, "W–Pd": 2.74}, "neighbours": {"W": "8 Pd at 2.74 Å and 4 W at 2.75 Å [cuboctahedron]", "Fe": "8 Pd at 2.63 Å and 4 Fe at 2.75 Å [cuboctahedron]", "Pd1": "4 Fe at 2.63 Å and 8 Pd (4 at 2.75 and 4 at 2.84 Å) [cuboctahedron]", "Pd2": "4 W at 2.74 Å and 8 Pd (4 at 2.75 and 4 at 2.84 Å) [cuboctahedron]"}, "lowest_mixture_of_other_formulas": [{"formula": "Fe2Pd7", "space_group": "Fmmm", "share_of_atoms": 0.75, "formation_energy_eV_per_atom": -0.157, "structure_is_by_analogy": true}, {"formula": "W", "share_of_atoms": 0.156}, {"formula": "WPd8", "space_group": "I4/mmm", "share_of_atoms": 0.094, "formation_energy_eV_per_atom": -0.107, "structure_is_from": "Alexandria"}], "energy_above_that_mixture_meV_per_atom": 35}, "structure": {"cell": {"a": 2.752, "c": 11.566}, "sites": [["W", "1a", 0, 0, 0], ["Fe", "1d", 0.5, 0.5, 0.5], ["Pd", "2g", 0, 0, 0.3464], ["Pd", "2h", 0.5, 0.5, 0.167]], "relaxed_in": "r²SCAN", "before_relaxation": {"source": "a calculated one from the Alexandria database", "space_group": "P4/mmm", "cell": {"a": 2.778, "c": 11.625}, "sites": [["W", "1a", 0, 0, 0], ["Fe", "1d", 0.5, 0.5, 0.5], ["Pd", "2g", 0, 0, 0.3471], ["Pd", "2h", 0.5, 0.5, 0.1668]]}}, "notes_on_the_results": {"notes": ["The magnetic order is undecided, since the lowest states are too close to rank with confidence."]}, "run_times": {"relaxation_and_ground_state": ["The learned potential PET-OMat, first guess at the structure, which DFT may not use (6 atoms): 12 s on 4 vCPUs (AMD EPYC).", "r²SCAN single point, 11 runs: from 7 s (6 atoms, 484 k-points, light settings) to 36 s (12 atoms, 256 k-points, spin-polarised, light settings) on 4 vCPUs, summing to 3.3 min.", "r²SCAN single point, 9 runs (spin-polarised): from 9 s (12 atoms, 256 k-points, light settings) to 48 s (24 atoms, 324 k-points) on 16 vCPUs (AMD EPYC), summing to 3.1 min.", "r²SCAN relaxation, 7 runs (spin-polarised): from 11 s (6 atoms, 972 k-points, 5 steps) to 72 s (24 atoms, 324 k-points, 4 steps) on 16 vCPUs (AMD EPYC), summing to 3.1 min.", "r²SCAN single point with band energies (12 atoms, 648 k-points, bands at 147 k-points, spin-polarised): 32 s on 16 vCPUs (AMD EPYC).", "r²SCAN single point with density of states (12 atoms, 162 k-points, 1,296-point k-mesh for the density of states, spin-polarised): 19 s on 16 vCPUs (AMD EPYC).", "r²SCAN+SOC single point with density of states (12 atoms, 162 k-points, 1,296-point k-mesh for the density of states): 79 s on 16 vCPUs (AMD EPYC).", "Together these used 2.5 vCPU-hours."]}}